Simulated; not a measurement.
{"formula": "CoPd2Al3", "space_group": "P4/mmm", "property": "electric field gradients and quadrupole couplings", "method": {"name": "r²SCAN", "program": "our DFT code", "known_error": "In our tests on 74 crystals, none a known magnet or with a U, 83 quadrupole couplings lay typically 10% from the measured ones, but small ones can be far off, and in four salts with nearly degenerate d orbitals Fe's Mössbauer splittings were mostly 1.6 to 3 times too large."}, "notes": ["The gradients are for atoms at rest. Vzz is the tensor's principal value of largest size. A coupling is the size of eQVzz/h, for the isotope's tabulated quadrupole moment Q (Stone, IAEA, INDC(NDS)-0833, 2021). A site's number counts its element's sites in the structure's order.", "The gradient at Pd is what is left of large parts that cancel. In our repeats of gradients over 0.3 × 10²¹ V/m² that passed our other checks, our DFT code's and VASP's sizes differed by over a quarter at 3 of 36 sites of Pd and 12 of 55 of Pt.", "The gradients are those of the magnetic state, whose order, uneven filling of the orbitals or slight distortion can give a site a gradient or an asymmetry that the structure's symmetry forbids. Where it makes a site's atoms differ, the largest is given. An NQR line leaves out the hyperfine field of that order, which would split it.", "The remaining notes are on the crystal's structure and ground state.", "r²SCAN puts the magnetic metals Cr, Fe and Co too low in energy beside many of their compounds, so one that has been made can seem unstable, most of all where that element is among its competing phases.", "r²SCAN can give a metal moments that are too large, or that the real one lacks, and can choose the wrong order."], "caution": "Some of these results are doubtful; see the notes after them.", "values": {"sites": {"Co": {"Vzz_1e21_V_per_m2": null}, "Pd": {"Vzz_1e21_V_per_m2": -0.33, "asymmetry": 0.0, "isotope": "105Pd", "quadrupole_coupling_size_MHz": 5.29, "highest_NQR_line_MHz": 1.59}, "Al1": {"Vzz_1e21_V_per_m2": 0.32, "asymmetry": 0.0, "Vzz_axis": "along c", "isotope": "27Al", "quadrupole_coupling_size_MHz": 1.12, "highest_NQR_line_MHz": 0.336}, "Al2": {"Vzz_1e21_V_per_m2": 0.05, "asymmetry": 0.0, "Vzz_axis": "along c (towards a neighbouring Al)", "isotope": "27Al", "quadrupole_coupling_size_MHz": 0.179, "highest_NQR_line_MHz": 0.054}}}, "structure": {"cell": {"a": 2.988, "c": 8.959}, "sites": [["Co", "1a", 0, 0, 0], ["Pd", "2g", 0, 0, 0.3292], ["Al", "1d", 0.5, 0.5, 0.5], ["Al", "2h", 0.5, 0.5, 0.1497]], "relaxed_in": "r²SCAN", "starting_structure": "a calculated one from the Alexandria database"}, "ground_state": {"method": "r²SCAN", "program": "our DFT code", "energy_above_hull_meV_per_atom": 40, "magnetic_order": "antiferromagnetic"}, "notes_on_the_results": {"notes": ["In 10²¹ V/m², Vzz comes out as −0.16 (asymmetry 0.00) at Co. That isn't given as a value, since it changes much with the k-points.", "At Al2, a coarser mesh of k-points changes the gradient by 22%.", "By Löwdin's projections, Al1's p orbital along the axis of Vzz holds 0.75 electrons, and the two across it 0.76 each on average; Al2's p orbital along the axis of Vzz holds 0.78 electrons, and the two across it 0.79 each on average. These counts move charge from anions to cations, so they compare only between sites with like neighbours, and to about 0.03 electron. In our tests an imbalance of under 0.2 electron followed the gradient poorly.", "At Pd, a coarser mesh of k-points may change the gradient by up to a quarter, or by 0.04 × 10²¹ V/m² where it is small."]}, "run_times": {"this_property": ["Our DFT code, r²SCAN single point with electric field gradients, 2 runs (12 atoms, spin-polarised): 21 s (576 k-points) and 23 s (1,156 k-points) on 16 vCPUs (AMD EPYC).", "Our DFT code, r²SCAN single point (12 atoms, 576 k-points, spin-polarised): 23 s on 16 vCPUs (AMD EPYC).", "Together these used 18 vCPU-minutes."]}}